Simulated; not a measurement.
{"formula": "C8H8Br2N2OSTe", "space_group": "P-1", "property": "effective masses", "method": {"name": "r²SCAN+rVV10 without spin–orbit coupling or phonons, as the bare bands' conductivity masses, averaged over each edge's carriers at 300 K", "program": "The DFT code and BoltzTraP2 26.3.1", "known_error": "We have no test on crystals of molecules, whose masses depend strongly on the functional, and whose real carriers often hop as small polarons."}, "notes": ["A carrier's mass is the harmonic mean over directions.", "The distance to the next band is the least at one k-point, among the states within 0.1 eV of the edge.", "Values are capped at 50 mₑ. A heavier mass is only rough, and the interpolation's noise can make it far too light.", "Coordinates of k are in the reciprocal axes of the conventional cell."], "caution": "Some of these results are doubtful; see the notes after them.", "structure": {"cell": {"a": 6.798, "b": 8.319, "c": 11.778, "alpha": 100.67, "beta": 104.87, "gamma": 109.59}, "sites": [["C", "2i", 0.0953, 0.2676, 0.3933], ["C", "2i", 0.0944, 0.342, 0.2941], ["C", "2i", 0.1962, 0.3753, 0.5118], ["C", "2i", 0.1922, 0.5217, 0.3146], ["C", "2i", 0.2092, 0.1261, 0.9008], ["C", "2i", 0.2989, 0.6426, 0.4364], ["C", "2i", 0.3027, 0.5659, 0.5406], ["C", "2i", 0.387, 0.6835, 0.927], ["H", "2i", 0.0154, 0.2537, 0.2008], ["H", "2i", 0.015, 0.1241, 0.374], ["H", "2i", 0.0324, 0.046, 0.8774], ["H", "2i", 0.228, 0.2457, 0.8714], ["H", "2i", 0.2935, 0.0521, 0.861], ["H", "2i", 0.2871, 0.627, 0.8297], ["H", "2i", 0.3364, 0.7787, 0.9761], ["H", "2i", 0.3827, 0.5775, 0.9699], ["O", "2i", 0.3287, 0.0316, 0.1015], ["N", "2i", 0.3941, 0.8174, 0.4639], ["N", "2i", 0.4015, 0.6757, 0.6527], ["Te", "2i", 0.4785, 0.0729, 0.3534], ["S", "2i", 0.3338, 0.1985, 0.0655], ["Br", "2i", 0.1846, 0.6126, 0.1782], ["Br", "2i", 0.1974, 0.273, 0.6423]], "relaxed_in": "r²SCAN+rVV10", "starting_structure": "a measured one from the Crystallography Open Database"}, "values": {"electron_mass_mₑ": 3.0, "electron_masses_by_direction_mₑ": {"along [110]": 1.2, "at 12° from [1−10]": 8.8, "at 4° from the normal to the ab plane": 26}, "electron_density_of_states_mass_mₑ": 6.5, "effective_density_of_conduction_states_at_300_K_per_cm3": 4.2e+20, "conduction_bottom_at": "zone-boundary point k = (−0.5, 0.5, 0.5)", "distance_to_the_next_conduction_band_eV": 0.28, "hole_mass_mₑ": 1.4, "hole_masses_by_direction_mₑ": {"at 10° from b": 0.58, "at 10° from a": 2.2, "normal to the ab plane": "over 50"}, "hole_density_of_states_mass_mₑ": 2.5, "effective_density_of_valence_states_at_300_K_per_cm3": 9.7e+19, "valence_top_at": "zone-boundary point k = (0, 0.5, −0.5)", "distance_to_the_next_valence_band_eV": 0.25}, "ground_state": {"method": "r²SCAN+rVV10", "program": "dft", "energy_above_hull_meV_per_atom": 396, "magnetic_order": "none"}, "notes_on_the_results": {"notes": ["Holes, whose edge lies at the zone-boundary point k = (0, 0.5, −0.5): 0.58 mₑ at 10° from b, 2.24 at 10° from a and 230 normal to the ab plane, with a harmonic mean of 1.38. Their density-of-states mass, with all bands and valleys, is 2.47 mₑ. At the edge's own wavevector, the next band lies 0.35 eV lower. Among the states within 0.1 eV of the edge, that vertical distance falls to about 0.25 eV.", "HSE06 puts the conduction bottom at zone-boundary point k = (0, 0, 0.5), so the electrons' masses may differ from these.", "The remaining notes are on the crystal's structure and ground state.", "In our tests on crystals of molecules, so narrow a gap in r²SCAN+rVV10 was typically 25 to 40% narrower than HSE06's, which may itself be too narrow."]}, "run_times": {"this_property": ["r²SCAN+rVV10 single point with band energies, 6 runs (46 atoms, 18 k-points): from 9 s (bands at 1 k-point) to 1.8 min (bands at 266 k-points) on 16 vCPUs (Intel Xeon), summing to 5.5 min.", "BoltzTraP2, band interpolation and Boltzmann transport (46 atoms, 5 bands, 589 irreducible k-points): 6 s on 4 vCPUs (AMD EPYC).", "Together these used 89 vCPU-minutes."]}}